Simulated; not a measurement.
{"formula": "Ca2IrB", "space_group": "R3m", "property": "plasma frequency and Fermi velocity", "method": {"name": "r²SCAN+rVV10", "program": "The DFT code and BoltzTraP2 26.3.1", "known_error": "In our tests on 28 metals, its plasma frequencies missed the measured ones by 13% in the median and were mostly too high, most of all in the magnets Fe and FeSn, at 1.7 and 2.6 times the measured."}, "notes": ["BoltzTraP2 interpolated the bands from 4446 irreducible k-points. The sums over the Fermi surface are at 300 K, without spin–orbit coupling. The plasma frequency is Drude's, unscreened. All electrons are taken to have one mean free path λ, which isn't calculated. Correlations that make electrons heavier are left out."], "values": {"plasma_frequency_eV": 4.05, "rms_fermi_velocity_1e5_m_per_s": 4.91, "resistivity_times_mean_free_path_1e-16_ohm_m2": 16.2, "lowest_plasma_frequency_eV": 2.47, "highest_plasma_frequency_eV": 4.64, "resistivity_times_mean_free_path_along_best_axis_1e-16_ohm_m2": 12.7, "resistivity_times_mean_free_path_along_worst_axis_1e-16_ohm_m2": 35.9}, "structure": {"cell": {"a": 3.654, "c": 23.186}, "sites": [["Ca", "3a", 0, 0, 0], ["Ca", "3a", 0, 0, 0.183], ["Ir", "3a", 0, 0, 0.4247], ["B", "3a", 0, 0, 0.7582]], "relaxed_in": "r²SCAN+rVV10", "starting_structure": "a calculated one from the Alexandria database"}, "ground_state": {"method": "r²SCAN+rVV10", "program": "dft", "energy_above_hull_meV_per_atom": 34, "magnetic_order": "none"}, "notes_on_the_results": {"notes": ["The plasma frequency is 4.64 eV in the ab plane and 2.47 along c, with a root mean square of 4.05. On their own k-mesh, these sums have 0.58 states per eV and atom at the Fermi level.", "The resistivity times λ is 12.7 × 10⁻¹⁶ Ω m² in the ab plane and 35.9 along c, with a harmonic mean of 16.2.", "The remaining notes are on the crystal's structure and ground state.", "Another structure of this formula, one from our own calculations in space group P-3m1, lies 34 meV per atom below the crystal."]}, "run_times": {"this_property": ["r²SCAN+rVV10 single point with band energies, 6 runs (4 atoms, 578 k-points): from 13 s (bands at 111 k-points) to 27 s (bands at 256 k-points) on 4 vCPUs (AMD EPYC), summing to 2.1 min.", "r²SCAN+rVV10 single point with band energies, 4 runs (4 atoms, 578 k-points): from 14 s (bands at 598 k-points) to 25 s (bands at 2,223 k-points) on 16 vCPUs (AMD EPYC), summing to 84 s.", "BoltzTraP2, band interpolation and Boltzmann transport, 4 runs (4 atoms, 3 bands): from 7 s (111 irreducible k-points) to 26 s (1,740 irreducible k-points) on 4 vCPUs (Intel Xeon), summing to 50 s.", "BoltzTraP2, band interpolation and Boltzmann transport (4 atoms, 3 bands, 4,446 irreducible k-points): 82 s on 32 vCPUs (AMD EPYC).", "Together these used 78 vCPU-minutes."]}}